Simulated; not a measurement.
{"material": "TiN(001) on TiO₂(100) (rutile structure)", "family": "metal films on oxides and halides", "design": {"metal": "TiN(001)", "substrate": "TiO2(100)"}, "interface": "TiN(001) on TiO₂(100) (rutile structure)", "metal_structure": "rock salt", "model": "A clean film on a clean face, at 0 K. It is strained to a common cell with at least six of its atoms to a layer, and never to a smaller one or a multiple of that, even where the two lattices match, so it usually meets the face at many different sites. The work of adhesion is the work to part them, or twice the metal's surface energy if that is less. The contact angle follows from it by the Young–Dupré equation.", "method": "r²SCAN+rVV10 with PAW, in the DFT code. The film was then moved to a slab of eight layers, relaxed beforehand in the face's smallest cell. The work to part, the DFT structure and the distances are on those eight layers, and the ceramic's surface energy is on four. The metal's surface energy is for the film's own strain, by r²SCAN+rVV10, with its own PAW datasets and a smooth cutoff centred on 510 eV. The crystal was strained in the plane as the film is, and its planes' spacing was relaxed. A slab of eight such planes, with one cell in the plane and so no room to reconstruct, was relaxed, and counted from that crystal. With no strain that method gives 1.77 J/m², against 1.78 at 450 eV in the DFT code. Each material's crystal, the ceramic's surface energy and an insulator's band edges were calculated once beforehand, and aren't among this design's timed runs. The crystals and edges are from the DFT code, and a surface energy whose method isn't given above is from the DFT code.", "check_against_measurements": {"summary": "The work of adhesion was compared with published wetting, mostly read at second hand (Harding 1970, Ogino 1973, Li 1992, Gladkikh 2015, and others). Nearly all is of liquid drops, whose works were divided by 0.78, the median ratio of the liquids' measured tensions to the calculated surface energies. On 46 pairs, changes were 0.73 J/m² off, against 0.84 for predicting none, but changes of substrate alone were no better than predicting none, and Fe, Co and Ni on silica came out about 1 J/m² too low. So the least change is supported only for a change of metal. A single contact angle, fitted to all pairs, does better, at 0.60. Pairs that reacted in the laboratory were left out, though some are allowed here, such as Ti on MgO. The angle was not scored, and the height and the barrier are unchecked. Three pairs that were found later, on Y₂O₃ and BaTiO₃, were missed by 0.4 to 0.6 J/m², and leave those figures nearly as they are. Only 16 of the listed crystals were compared, so the rest are unchecked, as are films of Sb, Bi and compounds.", "properties": {"work of adhesion": {"bar": "missed, with an error in a change of 0.73 J/m² where at most 0.45 was allowed, and 73% of signs right where 80% were needed", "least_change_taken_as_resolved": "0.8 J/m²"}}, "failed": {"a work of adhesion's change between two substrates": "an error in a change of 0.68 J/m², against a bar of 0.45 and 0.60 for predicting no change"}}, "warnings": ["There is no Hubbard U, and no spin unless the metal is a magnet, so electrons that pass to the oxide's cations are poorly described.", "The film is perfectly ordered, and none of its elements is let gather at a face. Its contact angle is only formal."], "caution": "Some of these results are doubtful; see the notes after them.", "work_of_adhesion_J_per_m2": 1.3, "work_to_part_J_per_m2": 1.3, "work_to_part_before_sides_relax_J_per_m2": null, "work_to_part_by_PET_MAD_J_per_m2": null, "given_back_as_sides_relax_J_per_m2": null, "contact_angle_degrees": 98, "metal_surface_energy_J_per_m2": 1.5, "ceramic_surface_energy_mean_of_both_faces_J_per_m2": 1.16, "first_layer_above_highest_ceramic_atom_angstrom": 2.04, "first_layer_to_nearest_ceramic_atom": {"N–O": {"least_angstrom": 2.6, "mean_angstrom": 2.8, "film_atoms": 10, "film_atoms_near_the_least": 8, "near_means_within_angstrom": 0.35}, "N–Ti": {"least_angstrom": 3.49, "mean_angstrom": 3.73, "film_atoms": 10, "film_atoms_near_the_least": 7, "near_means_within_angstrom": 0.35}, "Ti–O": {"least_angstrom": 1.86, "mean_angstrom": 2.53, "film_atoms": 10, "film_atoms_near_the_least": 6, "near_means_within_angstrom": 0.35}, "Ti–Ti": {"least_angstrom": 3.26, "mean_angstrom": 3.68, "film_atoms": 10, "film_atoms_near_the_least": 6, "near_means_within_angstrom": 0.35}}, "in_the_top_angstrom_of_a_cell_of_the_bare_face": "1 O and 1 Ti", "area_angstrom2": 81.2, "film_principal_strains": [-0.0297, -0.0627], "angle_as_laid_between_film_shortest_in_plane_bond_and_face_shortest_repeat_degrees": 27.4, "k_mesh": [3, 3, 1], "electron_barrier_with_HSE06_edges_eV": null, "ceramic_HSE06_gap_on_its_mesh_eV": 3.39, "barrier_range_over_the_middle_atoms_eV": null, "barrier_definition": "The bulk's HSE06 conduction edge, lined up on the electrostatic potential at the slab's middle atoms, less the slab's r²SCAN+rVV10 Fermi level. The range is the span of those atoms' line-ups. That span is between single sites of a thin, relaxed slab, and isn't the mean's error. In 173 test designs the innermost atoms alone moved the mean by at most about 0.25 eV.", "bulk_HSE06_and_r2SCAN_edges_seconds_on_16_CPUs": 7, "structure_relaxed_by_PET_MAD": {"cell_angstrom": [[0.0, 8.855, 0.0], [-9.167, 0.0, 0.0], [0.0, 0.0, 28.633]], "elements": ["O", "O", "O", "O", "O", "O", "Ti", "Ti", "Ti", "Ti", "Ti", "Ti", "O", "O", "O", "O", "O", "O", "O", "O", "O", "O", "O", "O", "Ti", "Ti", "Ti", "Ti", "Ti", "Ti", "O", "O", "O", "O", "O", "O", "O", "O", "O", "O", "O", "O", "Ti", "Ti", "Ti", "Ti", "Ti", "Ti", "O", "O", "O", "O", "O", "O", "O", "O", "O", "O", "O", "O", "Ti", "Ti", "Ti", "Ti", "Ti", "Ti", "O", "O", "O", "O", "O", "O", "Ti", "Ti", "Ti", "Ti", "Ti", "Ti", "Ti", "Ti", "Ti", "Ti", "N", "N", "N", "N", "N", "N", "N", "N", "N", "N", "Ti", "Ti", "Ti", "Ti", "Ti", "Ti", "Ti", "Ti", "Ti", "Ti", "N", "N", "N", "N", "N", "N", "N", "N", "N", "N", "Ti", "Ti", "Ti", "Ti", "Ti", "Ti", "Ti", "Ti", "Ti", "Ti", "N", "N", "N", "N", "N", "N", "N", "N", "N", "N", "Ti", "Ti", "Ti", "Ti", "Ti", "Ti", "Ti", "Ti", "Ti", "Ti", "N", "N", "N", "N", "N", "N", "N", "N", "N", "N"], "positions_angstrom": [[-2.968, 0.0, 5.5], [-7.551, 0.0, 5.5], [-2.968, 2.952, 5.5], [-7.551, 2.952, 5.5], [-2.968, 5.904, 5.5], [-7.551, 5.904, 5.5], [-2.47, 1.476, 6.474], [-7.053, 1.476, 6.474], [-2.47, 4.428, 6.474], [-7.053, 4.428, 6.474], [-2.47, 7.38, 6.474], [-7.053, 7.38, 6.474], [-1.281, 8.855, 7.274], [-5.864, 8.855, 7.274], [-1.281, 2.951, 7.274], [-5.864, 2.951, 7.274], [-1.281, 5.903, 7.274], [-5.864, 5.903, 7.274], [-3.66, 1.476, 7.854], [-8.244, 1.476, 7.854], [-3.66, 4.428, 7.854], [-8.244, 4.428, 7.854], [-3.66, 7.38, 7.854], [-8.244, 7.38, 7.854], [-0.134, 0.001, 8.718], [-4.718, 0.001, 8.718], [-0.134, 2.953, 8.718], [-4.718, 2.953, 8.718], [-0.134, 5.904, 8.718], [-4.718, 5.904, 8.718], [-0.897, 1.476, 9.639], [-5.48, 1.476, 9.639], [-0.897, 4.428, 9.639], [-5.48, 4.428, 9.639], [-0.897, 7.38, 9.639], [-5.48, 7.38, 9.639], [-3.18, -0.044, 10.162], [-7.766, 0.03, 10.227], [-3.181, 2.962, 10.142], [-7.775, 2.957, 10.252], [-3.206, 5.915, 10.204], [-7.775, 5.896, 10.231], [-2.387, 1.47, 10.97], [-6.942, 1.497, 11.108], [-2.363, 4.432, 10.983], [-6.95, 4.437, 11.077], [-2.348, 7.38, 11.04], [-6.967, 7.404, 11.059], [-1.344, 8.87, 11.968], [-5.925, 8.854, 12.053], [-1.336, 2.955, 11.91], [-5.905, 2.935, 12.064], [-1.317, 5.931, 11.932], [-5.883, 5.87, 11.975], [-3.584, 1.357, 12.399], [-8.136, 1.594, 12.655], [-3.509, 4.299, 12.522], [-8.139, 4.546, 12.648], [-3.498, 7.261, 12.664], [-8.158, 7.486, 12.532], [-0.09, 9.013, 13.253], [-4.6, 8.709, 13.28], [-0.208, 3.117, 13.287], [-4.543, 2.824, 13.264], [-0.117, 6.011, 13.278], [-4.627, 5.737, 13.245], [-0.788, 1.711, 14.416], [-4.61, 1.232, 14.552], [-0.842, 4.636, 14.305], [-4.981, 4.209, 14.502], [-0.404, 7.664, 14.52], [-5.334, 7.107, 14.407], [-10.268, 10.852, 16.457], [-9.386, 8.184, 16.532], [-8.44, 5.566, 16.863], [-7.536, 11.779, 16.889], [-13.087, 10.028, 16.549], [-12.12, 7.352, 16.869], [-11.167, 4.675, 16.746], [-6.632, 9.13, 16.87], [-14.852, 6.539, 16.228], [-13.974, 12.718, 16.563], [-8.439, 9.991, 16.651], [-7.512, 7.341, 16.618], [-6.622, 4.743, 16.663], [-14.902, 10.925, 16.719], [-11.229, 9.108, 16.583], [-10.29, 6.443, 16.745], [-9.35, 12.635, 16.717], [-13.972, 8.226, 16.771], [-13.036, 5.618, 16.636], [-12.12, 11.778, 16.535], [-9.391, 12.646, 18.881], [-8.482, 9.993, 18.874], [-7.534, 7.349, 18.879], [-6.594, 4.714, 18.879], [-12.127, 11.769, 18.815], [-11.201, 9.138, 18.852], [-10.286, 6.467, 18.88], [-14.849, 10.908, 18.882], [-13.958, 8.238, 18.883], [-13.053, 5.572, 18.855], [-10.296, 10.886, 18.786], [-9.374, 8.233, 18.797], [-8.447, 5.576, 18.867], [-7.537, 11.779, 18.879], [-13.033, 10.011, 18.789], [-12.123, 7.353, 18.87], [-11.21, 4.686, 18.82], [-6.624, 9.126, 18.872], [-14.867, 6.471, 18.85], [-13.947, 12.671, 18.796], [-10.288, 10.894, 21.02], [-9.372, 8.238, 21.02], [-8.455, 5.581, 21.02], [-7.538, 11.78, 21.02], [-13.038, 10.009, 21.02], [-12.122, 7.352, 21.02], [-11.205, 4.696, 21.02], [-6.622, 9.123, 21.02], [-14.872, 6.467, 21.02], [-13.955, 12.666, 21.02], [-8.455, 10.009, 21.02], [-7.538, 7.352, 21.02], [-6.622, 4.696, 21.02], [-14.872, 10.894, 21.02], [-11.205, 9.123, 21.02], [-10.288, 6.467, 21.02], [-9.372, 12.666, 21.02], [-13.955, 8.238, 21.02], [-13.038, 5.581, 21.02], [-12.122, 11.78, 21.02], [-9.372, 12.666, 23.132], [-8.455, 10.009, 23.132], [-7.538, 7.352, 23.132], [-6.622, 4.696, 23.132], [-12.122, 11.78, 23.132], [-11.205, 9.123, 23.132], [-10.288, 6.467, 23.132], [-14.872, 10.894, 23.132], [-13.955, 8.238, 23.132], [-13.038, 5.581, 23.132], [-10.288, 10.894, 23.132], [-9.372, 8.238, 23.132], [-8.455, 5.581, 23.132], [-7.538, 11.78, 23.132], [-13.038, 10.009, 23.132], [-12.122, 7.352, 23.132], [-11.205, 4.696, 23.132], [-6.622, 9.123, 23.132], [-14.872, 6.467, 23.132], [-13.955, 12.666, 23.132]]}, "structure_relaxed_by_DFT": {"cell_angstrom": [[0.0, 8.855, 0.0], [-9.167, 0.0, 0.0], [0.0, 0.0, 37.78]], "elements": ["O", "O", "O", "O", "O", "O", "Ti", "Ti", "Ti", "Ti", "Ti", "Ti", "O", "O", "O", "O", "O", "O", "O", "O", "O", "O", "O", "O", "Ti", "Ti", "Ti", "Ti", "Ti", "Ti", "O", "O", "O", "O", "O", "O", "O", "O", "O", "O", "O", "O", "Ti", "Ti", "Ti", "Ti", "Ti", "Ti", "O", "O", "O", "O", "O", "O", "O", "O", "O", "O", "O", "O", "Ti", "Ti", "Ti", "Ti", "Ti", "Ti", "O", "O", "O", "O", "O", "O", "O", "O", "O", "O", "O", "O", "Ti", "Ti", "Ti", "Ti", "Ti", "Ti", "O", "O", "O", "O", "O", "O", "O", "O", "O", "O", "O", "O", "Ti", "Ti", "Ti", "Ti", "Ti", "Ti", "O", "O", "O", "O", "O", "O", "O", "O", "O", "O", "O", "O", "Ti", "Ti", "Ti", "Ti", "Ti", "Ti", "O", "O", "O", "O", "O", "O", "O", "O", "O", "O", "O", "O", "Ti", "Ti", "Ti", "Ti", "Ti", "Ti", "O", "O", "O", "O", "O", "O", "Ti", "Ti", "Ti", "Ti", "Ti", "Ti", "Ti", "Ti", "Ti", "Ti", "N", "N", "N", "N", "N", "N", "N", "N", "N", "N", "Ti", "Ti", "Ti", "Ti", "Ti", "Ti", "Ti", "Ti", "Ti", "Ti", "N", "N", "N", "N", "N", "N", "N", "N", "N", "N", "Ti", "Ti", "Ti", "Ti", "Ti", "Ti", "Ti", "Ti", "Ti", "Ti", "N", "N", "N", "N", "N", "N", "N", "N", "N", "N", "Ti", "Ti", "Ti", "Ti", "Ti", "Ti", "Ti", "Ti", "Ti", "Ti", "N", "N", "N", "N", "N", "N", "N", "N", "N", "N"], "positions_angstrom": [[-3.04, -0.059, 5.474], [-7.622, -0.059, 5.472], [-3.04, 2.893, 5.474], [-7.622, 2.893, 5.472], [-3.04, 5.844, 5.474], [-7.622, 5.844, 5.472], [-2.544, 1.417, 6.458], [-7.125, 1.417, 6.455], [-2.544, 4.369, 6.458], [-7.125, 4.369, 6.455], [-2.544, 7.32, 6.458], [-7.125, 7.32, 6.455], [-1.35, -0.059, 7.236], [-5.933, -0.059, 7.235], [-1.35, 2.893, 7.236], [-5.933, 2.893, 7.235], [-1.35, 5.845, 7.236], [-5.933, 5.845, 7.235], [-3.832, 1.411, 17.06], [-8.363, 1.427, 17.069], [-3.83, 4.384, 17.063], [-8.361, 4.369, 17.073], [-3.838, 7.323, 17.054], [-8.36, 7.321, 17.078], [-0.144, -0.051, 17.849], [-4.794, -0.062, 17.885], [-0.146, 2.891, 17.858], [-4.752, 2.885, 17.831], [-0.14, 5.844, 17.845], [-4.762, 5.871, 17.857], [-1.027, 1.408, 18.815], [-5.643, 1.435, 18.897], [-1.034, 4.379, 18.808], [-5.658, 4.36, 18.884], [-1.019, 7.329, 18.845], [-5.667, 7.327, 18.87], [-3.334, -0.102, 19.326], [-7.926, -0.02, 19.431], [-3.32, 2.91, 19.29], [-7.963, 2.912, 19.493], [-3.363, 5.874, 19.371], [-7.949, 5.822, 19.461], [-2.464, 1.424, 20.059], [-7.005, 1.437, 20.223], [-2.426, 4.392, 20.071], [-6.964, 4.367, 20.18], [-2.394, 7.328, 20.124], [-7.07, 7.329, 20.194], [-1.515, -0.026, 21.174], [-6.104, -0.069, 21.284], [-1.486, 2.897, 21.081], [-6.081, 2.9, 21.3], [-1.44, 5.859, 21.094], [-6.075, 5.825, 21.221], [-3.766, 1.314, 21.499], [-8.312, 1.566, 21.872], [-3.677, 4.26, 21.616], [-8.344, 4.525, 22.089], [-3.626, 7.196, 21.815], [-8.374, 7.432, 21.707], [-0.22, 0.104, 22.414], [-4.662, -0.194, 22.372], [-0.327, 3.006, 22.432], [-4.614, 2.798, 22.375], [-0.258, 6.0, 22.444], [-4.729, 5.685, 22.406], [-0.949, 1.726, 23.617], [-4.59, 1.16, 23.72], [-1.334, 4.688, 23.51], [-4.987, 4.143, 23.682], [-0.521, 7.656, 23.736], [-5.388, 7.056, 23.612], [-3.799, 1.419, 12.438], [-8.388, 1.418, 12.439], [-3.799, 4.37, 12.438], [-8.388, 4.371, 12.438], [-3.799, 7.322, 12.438], [-8.389, 7.322, 12.438], [-0.178, -0.058, 13.292], [-4.747, -0.057, 13.285], [-0.174, 2.894, 13.291], [-4.746, 2.894, 13.288], [-0.174, 5.847, 13.293], [-4.746, 5.846, 13.287], [-1.058, 1.42, 14.221], [-5.634, 1.418, 14.216], [-1.057, 4.37, 14.222], [-5.633, 4.371, 14.217], [-1.059, 7.322, 14.218], [-5.631, 7.322, 14.22], [-3.344, -0.056, 14.753], [-7.936, -0.059, 14.749], [-3.346, 2.896, 14.758], [-7.935, 2.897, 14.746], [-3.343, 5.845, 14.753], [-7.934, 5.849, 14.748], [-2.441, 1.418, 15.588], [-7.022, 1.419, 15.562], [-2.439, 4.37, 15.589], [-7.019, 4.373, 15.568], [-2.446, 7.324, 15.585], [-7.014, 7.324, 15.572], [-1.512, -0.06, 16.531], [-6.114, -0.051, 16.528], [-1.514, 2.895, 16.538], [-6.108, 2.895, 16.52], [-1.512, 5.853, 16.535], [-6.113, 5.844, 16.529], [-3.738, 1.417, 7.838], [-8.32, 1.417, 7.836], [-3.738, 4.369, 7.838], [-8.32, 4.369, 7.836], [-3.738, 7.321, 7.838], [-8.32, 7.321, 7.836], [-0.202, -0.059, 8.694], [-4.79, -0.059, 8.698], [-0.202, 2.893, 8.695], [-4.789, 2.893, 8.697], [-0.202, 5.845, 8.694], [-4.789, 5.845, 8.698], [-1.033, 1.417, 9.585], [-5.618, 1.417, 9.586], [-1.033, 4.369, 9.585], [-5.618, 4.369, 9.586], [-1.033, 7.321, 9.585], [-5.618, 7.321, 9.586], [-3.318, -0.058, 10.135], [-7.901, -0.058, 10.137], [-3.318, 2.894, 10.134], [-7.901, 2.894, 10.137], [-3.318, 5.845, 10.135], [-7.9, 5.845, 10.137], [-2.469, 1.418, 11.013], [-7.057, 1.418, 11.023], [-2.467, 4.37, 11.015], [-7.056, 4.37, 11.024], [-2.468, 7.321, 11.014], [-7.058, 7.321, 11.023], [-1.506, -0.058, 11.905], [-6.087, -0.058, 11.909], [-1.506, 2.894, 11.905], [-6.087, 2.894, 11.909], [-1.506, 5.845, 11.905], [-6.087, 5.846, 11.909], [-10.253, 10.823, 25.658], [-9.361, 8.165, 25.67], [-8.418, 5.558, 26.004], [-7.519, 11.762, 25.964], [-13.085, 10.006, 25.557], [-12.099, 7.33, 25.995], [-11.087, 4.675, 25.274], [-6.612, 9.114, 25.982], [-14.854, 6.532, 25.4], [-13.956, 12.718, 25.716], [-8.422, 9.97, 25.761], [-7.502, 7.326, 25.8], [-6.597, 4.732, 25.83], [-14.87, 10.913, 25.886], [-11.224, 9.093, 25.789], [-10.299, 6.378, 25.931], [-9.353, 12.643, 25.825], [-13.937, 8.232, 25.934], [-12.984, 5.587, 25.775], [-12.089, 11.791, 25.731], [-9.392, 12.637, 27.977], [-8.464, 9.985, 27.942], [-7.513, 7.337, 27.986], [-6.572, 4.701, 27.973], [-12.094, 11.778, 27.871], [-11.187, 9.133, 27.95], [-10.278, 6.441, 27.988], [-14.818, 10.9, 27.981], [-13.936, 8.218, 28.003], [-13.018, 5.55, 27.955], [-10.278, 10.88, 27.946], [-9.359, 8.213, 27.947], [-8.433, 5.556, 28.02], [-7.521, 11.77, 27.989], [-13.011, 10.004, 27.957], [-12.101, 7.342, 28.014], [-11.197, 4.677, 28.029], [-6.607, 9.124, 28.014], [-14.844, 6.458, 28.001], [-13.925, 12.655, 27.958], [-10.269, 10.882, 30.164], [-9.352, 8.226, 30.164], [-8.436, 5.569, 30.164], [-7.519, 11.768, 30.164], [-13.019, 9.997, 30.164], [-12.102, 7.34, 30.164], [-11.186, 4.684, 30.164], [-6.602, 9.111, 30.164], [-14.852, 6.455, 30.164], [-13.936, 12.654, 30.164], [-8.436, 9.997, 30.164], [-7.519, 7.34, 30.164], [-6.602, 4.684, 30.164], [-14.852, 10.882, 30.164], [-11.186, 9.111, 30.164], [-10.269, 6.455, 30.164], [-9.352, 12.654, 30.164], [-13.936, 8.226, 30.164], [-13.019, 5.569, 30.164], [-12.102, 11.768, 30.164], [-9.352, 12.654, 32.276], [-8.436, 9.997, 32.276], [-7.519, 7.34, 32.276], [-6.602, 4.684, 32.276], [-12.102, 11.768, 32.276], [-11.186, 9.111, 32.276], [-10.269, 6.455, 32.276], [-14.852, 10.882, 32.276], [-13.936, 8.226, 32.276], [-13.019, 5.569, 32.276], [-10.269, 10.882, 32.276], [-9.352, 8.226, 32.276], [-8.436, 5.569, 32.276], [-7.519, 11.768, 32.276], [-13.019, 9.997, 32.276], [-12.102, 7.34, 32.276], [-11.186, 4.684, 32.276], [-6.602, 9.111, 32.276], [-14.852, 6.455, 32.276], [-13.936, 12.654, 32.276]]}, "notes_on_the_results": {"warnings": ["The first layer has been pulled out of shape. For 1 of its 10 Ti, the nearest atom of the film's other layers is 2.76 Å away, against 2.11 Å as it was laid. Parting the film just behind that layer wasn't calculated.", "The ceramic's top, from which the height is taken, is at its highest O, and 0.31 Å above the bare face's. Of the atoms in its outer 1 Å, 5 of 6 O have risen by 0.19 to 0.31 Å. The rest have kept their heights within 0.1 Å.", "The energies of rutile's (100) slabs converge slowly with their thickness, and no thicker one was tried under this film.", "To fit the cell, the film's area is reduced by over 5%. The metal's surface energy is that strained film's. The comparison with measurements used unstrained ones, so it doesn't test this one.", "The work to part, the contact angle and any cap on the work of adhesion are the strained film's too. A thick film or a drop would shed the strain, and its values would need a less strained cell."], "why_null": "work_to_part_before_sides_relax_J_per_m2, work_to_part_by_PET_MAD_J_per_m2 and given_back_as_sides_relax_J_per_m2 weren't calculated for the slabs that give the work to part. Values of electron_barrier_with_HSE06_edges_eV and barrier_range_over_the_middle_atoms_eV that aren't known to be sound are left out."}, "run_times": ["search of a film's placings with PET-MAD (152 atoms): 129 s on 16 vCPUs (AMD EPYC).", "r²SCAN+rVV10 relaxation of a slab, 5 runs (72 to 152 atoms): 37 to 924 s each on 16 vCPUs (AMD EPYC, Intel Xeon).", "r²SCAN+rVV10 relaxation of a joined cell (224 atoms): 740 s on 32 vCPUs (Intel Xeon).", "r²SCAN+rVV10 relaxation of a bare slab, 2 runs (144 atoms): 185 to 841 s each on 16 vCPUs (Intel Xeon).", "r²SCAN+rVV10 relaxation of a bare film in the DFT code, 2 runs (80 atoms): 57 to 201 s each on 16 vCPUs (AMD EPYC, Intel Xeon).", "r²SCAN+rVV10 relaxation of a metal's crystal and slab, 2 runs (16 atoms): 49 to 81 s each on 16 vCPUs (AMD EPYC, Intel Xeon)."]}